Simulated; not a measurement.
{"formula": "YTi2Nb", "space_group": "P4/mmm", "property": "plasma frequency and Fermi velocity", "method": {"name": "r²SCAN", "program": "The DFT code and BoltzTraP2 26.3.1", "known_error": "In our tests on 28 metals, its plasma frequencies missed the measured ones by 13% in the median and were mostly too high, most of all in the magnets Fe and FeSn, at 1.7 and 2.6 times the measured."}, "notes": ["BoltzTraP2 interpolated the bands from 770 irreducible k-points. The sums over the Fermi surface are at 300 K, without spin–orbit coupling. The plasma frequency is Drude's, unscreened. All electrons are taken to have one mean free path λ, which isn't calculated. Correlations that make electrons heavier are left out.", "These are the figures of the magnetic order that is given, and can change much with that order.", "The remaining notes are on the crystal's structure and ground state.", "r²SCAN can give a metal moments that are too large, or that the real one lacks, and can choose the wrong order."], "structure": {"cell": {"a": 3.449, "c": 7.107}, "sites": [["Y", "1a", 0, 0, 0], ["Ti", "2h", 0.5, 0.5, 0.3027], ["Nb", "1b", 0, 0, 0.5]], "relaxed_in": "r²SCAN", "starting_structure": "a calculated one from the Alexandria database"}, "values": {"plasma_frequency_eV": 3.13, "rms_fermi_velocity_1e5_m_per_s": 2.63, "resistivity_times_mean_free_path_1e-16_ohm_m2": 13.9, "lowest_plasma_frequency_eV": 2.98, "highest_plasma_frequency_eV": 3.39, "resistivity_times_mean_free_path_along_best_axis_1e-16_ohm_m2": 12.7, "resistivity_times_mean_free_path_along_worst_axis_1e-16_ohm_m2": 14.6}, "ground_state": {"method": "r²SCAN", "program": "dft", "energy_above_hull_meV_per_atom": 118, "magnetic_order": "antiferromagnetic"}, "notes_on_the_results": {"notes": ["The plasma frequency is 2.98 eV in the ab plane and 3.39 along c, with a root mean square of 3.13. On their own k-mesh, these sums have 1.14 states per eV and atom at the Fermi level.", "The resistivity times λ is 14.6 × 10⁻¹⁶ Ω m² in the ab plane and 12.7 along c, with a harmonic mean of 13.9."]}, "run_times": {"this_property": ["r²SCAN single point with band energies, 7 runs (8 atoms, 490 k-points, spin-polarised): from 9 s (bands at 60 k-points) to 46 s (bands at 770 k-points) on 16 vCPUs, summing to 2.8 min.", "BoltzTraP2, band interpolation and Boltzmann transport, 4 runs (8 atoms, 18 bands): from 5 s (60 irreducible k-points) to 10 s (770 irreducible k-points) on 4 vCPUs (AMD EPYC), summing to 27 s.", "Together these used 46 vCPU-minutes."]}}